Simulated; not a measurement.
{"formula": "AgBi2S4", "space_group": "Fd-3m", "property": "orbital make-up of the electronic states", "method": {"name": "r²SCAN+rVV10, with Löwdin's projections of the states", "program": "our DFT code", "known_error": "In our tests on 61 crystals, our DFT code and VASP agreed within 0.05 eV on a centre and 1 point on a share nine times in ten, but another choice of orbitals often changes a share by 10 to 60% of itself, and typically moves a centre by 0.1 eV, or by 0.3 for an early metal's d and 0.7 for a metal's p."}, "notes": ["Our DFT code projects the states on free atoms' orbitals, made orthogonal by Löwdin's method, and our own script averages over energy, so counts and shares are approximate.", "A shell's centre is the mean energy of the middle 80% of its filled states, over all its element's atoms, and its marks are the means around their 10% and 90% points. Its count includes its share of the bonds, so a formally empty shell has one too.", "Energies are from the Fermi level, and states are counted down to −12 eV, or −17 for Bi 6s, Bi 6p and S 3p. A shell may have gaps between its marks, so its centre is a mean and needn't be a level. Weight in a distant band can pull a mark far out, and the centre too.", "Densities of states are of both spins, and are converged to about 5%, except beside narrow peaks and in dips. Those at the Fermi level are averaged over about 0.1 eV, so beside a steep edge they take in its tail.", "The rest of the states lies in shells that aren't named, such as most elements' outer s, or in no orbital, as between the atoms. Most metals' empty p shells aren't projected on, so their neighbours' counts and shares take in part of that weight.", "These states are calculated without spin–orbit coupling, which would split Bi 6p."], "structure": {"origin_choice": 2, "cell": {"a": 11.255}, "sites": [["Ag", "8a", 0.125, 0.125, 0.125], ["Bi", "16d", 0.5, 0.5, 0.5], ["S", "32e", 0.252, 0.252, 0.252]], "relaxed_in": "r²SCAN+rVV10", "starting_structure": "a calculated one from the Alexandria database"}, "values": {"filled_shells": {"Ag 4d": {"electrons_per_atom": 9.7, "centre_eV": -3.43, "lower_mark_eV": -4.5, "upper_mark_eV": -1.3}, "Bi 6s": {"electrons_per_atom": 1.9, "centre_eV": -10.06, "lower_mark_eV": -13.8, "upper_mark_eV": -3.0}, "Bi 6p": {"electrons_per_atom": 2.2, "centre_eV": null, "lower_mark_eV": null, "upper_mark_eV": -1.8}, "S 3p": {"electrons_per_atom": 4.7, "centre_eV": -2.4, "lower_mark_eV": -5.0, "upper_mark_eV": -0.4}}, "states_at_the_fermi_level_per_eV_per_atom": 0.49, "mean_states_per_eV_per_atom_in_ranges_from_the_fermi_level": {"−1.5 to 0 eV": 0.85, "−0.3 to 0 eV": 0.74, "0 to 0.3 eV": 0.48, "0 to 1.5 eV": 0.096}, "shares_at_the_fermi_level_percent": {"S 3p": 76, "Bi 6s": 12, "Ag 4d": 8, "Bi 6p": 2, "the rest": 2}, "states_at_the_fermi_level_per_eV_per_atom_of_its_element": {"Ag 4d": 0.26, "Bi 6s": 0.21, "Bi 6p": 0.03, "S 3p": 0.65}}, "ground_state": {"method": "r²SCAN+rVV10", "program": "our DFT code", "energy_above_hull_meV_per_atom": 101, "magnetic_order": "none"}, "notes_on_the_results": {"notes": ["Part of Bi 6p lies far down, among the s bands, which pull its lower mark down to −12.7 eV, and can pull its centre too, which comes out at −4.53 eV, so neither is given as a value.", "Within 1.5 eV of the Fermi level the density of states, per eV and atom and averaged over about 0.1 eV, is highest (1.06) at −1.45 eV. Within 1.5 eV of the Fermi level it is lowest (0.000) at +1.10 eV."]}, "run_times": {"this_property": ["Our DFT code, r²SCAN+rVV10 single point with density of states (14 atoms, 6×6×6 k-mesh, 10×10×10 k-mesh for the density of states): 14 s on 16 vCPUs (AMD EPYC)."]}}